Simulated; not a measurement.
{"formula": "Cs2Pd3S4", "space_group": "Fmmm", "property": "Seebeck coefficient against doping and temperature", "of": {"carriers": "holes"}, "method": {"name": "Boltzmann equation at a constant relaxation time, on HSE06's bands with spin–orbit coupling", "program": "The DFT code and BoltzTraP2 26.3.1", "known_error": "In our only tests with gaps over 1 eV in r²SCAN, on three oxides and TiCoSb, whose gaps reach 2.2 eV, it fell short of all 14 measured coefficients, typically by a third. Our tests had bands that were fitted to HSE06's levels at fewer k-points."}, "notes": ["Each mass is that of one parabolic band with as many holes and the same conductivity or Seebeck coefficient.", "The values without an axis are for grains of all orientations side by side.", "While one sign of carrier conducts, the coefficient depends on how the relaxation time changes with energy, and not on its length. The second set of values has scattering in proportion to the density of states, which in doped crystals missed measurements by more, nearly always falling short, and sometimes had the wrong sign.", "The highest power factor is sought among the dopings of 10¹⁷ to 10²¹ per cm³ that give the coefficient the carriers' own sign, and leave the Fermi level within 0.5 eV of the gap.", "Doping only moves the Fermi level in the static crystal's bands, which is crude at 10²¹ per cm³. Phonon drag and polarons are left out, and whether the crystal can be so doped or so heated isn't calculated.", "The remaining notes are on the crystal's structure and ground state.", "The gap in r²SCAN+rVV10 is typically 20 to 30% too narrow, by our tests."], "values": {"net_doping_per_cm3": [1e+18, 1e+19, 1e+20, 1e+21], "seebeck_coefficient_microvolt_per_K": {"300 K": [680, 481, 285, 99], "600 K": [737, 538, 340, 140], "900 K": [767, 568, 370, 170]}, "seebeck_coefficient_with_scattering_by_density_of_states_microvolt_per_K": {"300 K": [627, 429, 238, 72], "600 K": [704, 505, 308, 112], "900 K": [742, 543, 345, 146]}, "seebeck_coefficient_by_axis_microvolt_per_K": {"a": {"300 K": [735, 536, 336, 125], "600 K": [766, 568, 369, 164], "900 K": [789, 591, 392, 190]}, "b": {"300 K": [673, 475, 278, 90], "600 K": [726, 528, 329, 128], "900 K": [754, 556, 357, 155]}, "c": {"300 K": [629, 431, 236, 62], "600 K": [706, 508, 311, 121], "900 K": [754, 555, 357, 164]}}, "conductivity_over_relaxation_time_1e18_per_ohm_m_s": {"300 K": [0.011, 0.11, 1.0, 8.9], "600 K": [0.0074, 0.074, 0.73, 6.2], "900 K": [0.005, 0.05, 0.5, 4.3]}, "conductivity_over_relaxation_time_by_axis_1e18_per_ohm_m_s": {"a": {"300 K": [0.0073, 0.074, 0.76, 8.8], "600 K": [0.0071, 0.071, 0.71, 6.7], "900 K": [0.0054, 0.054, 0.54, 4.9]}, "b": {"300 K": [0.019, 0.19, 1.9, 15], "600 K": [0.012, 0.12, 1.2, 9.9], "900 K": [0.008, 0.08, 0.79, 6.6]}, "c": {"300 K": [0.0055, 0.055, 0.51, 2.8], "600 K": [0.0027, 0.027, 0.26, 1.9], "900 K": [0.0017, 0.017, 0.16, 1.3]}}, "fermi_level_below_the_valence_band_top_eV": {"300 K": [-0.14, -0.08, -0.02, 0.07], "600 K": [-0.34, -0.22, -0.1, 0.03], "900 K": [-0.57, -0.39, -0.21, -0.02]}, "conductivity_mass_in_electron_masses": {"300 K": [2.6, 2.6, 2.7, 3.2], "600 K": [3.8, 3.8, 3.9, 4.6], "900 K": [5.6, 5.6, 5.7, 6.6]}, "seebeck_mass_in_electron_masses": {"300 K": [4.2, 4.2, 4.2, 3.5], "600 K": [3.3, 3.3, 3.2, 2.8], "900 K": [2.8, 2.8, 2.7, 2.4]}, "highest_power_factor_over_relaxation_time_1e10_W_per_m_K2_s": {"300 K": 12, "600 K": 14, "900 K": 13}, "doping_at_that_power_factor_per_cm3": {"300 K": 4e+20, "600 K": 5e+20, "900 K": 7e+20}, "seebeck_coefficient_at_that_power_factor_microvolt_per_K": {"300 K": 172, "600 K": 194, "900 K": 200}, "gap_of_these_bands_eV": 2.35}, "structure": {"cell": {"a": 6.281, "b": 10.658, "c": 13.931}, "sites": [["Cs", "8i", 0, 0, 0.3388], ["Pd", "4a", 0, 0, 0], ["Pd", "8e", 0.25, 0.25, 0], ["S", "16m", 0, 0.1681, 0.1096]], "relaxed_in": "r²SCAN+rVV10", "starting_structure": "a measured one from the Crystallography Open Database"}, "ground_state": {"method": "r²SCAN+rVV10", "program": "dft", "energy_above_hull_meV_per_atom": 0, "magnetic_order": "none"}, "notes_on_the_results": {"notes": ["HSE06's levels were calculated at every k-point. A rough fit to them, from r²SCAN's bands, served only to choose the first of those k-points.", "The bands have a gap of 2.35 eV, against a gap of 1.51 eV in r²SCAN with spin–orbit coupling.", "Within 0.3 eV of their top, the valence bands have maxima at the zone-boundary point k = (0, 1, 1) (one valley), at the zone-boundary point k = (0, 1, 0) (one valley, 0.26 eV lower) and at a point near k = (0.35, 0.01, 0.01) (2 valleys, 0.28 eV lower). Here k is in the reciprocal axes of the conventional cell. Valleys with a barrier of under 15 meV between them count as one. Where two bands cross, the interpolation can make the crossing look like a valley.", "The sums count the calculated bands' states within 1.2 eV of the band edges, with BoltzTraP2's limit on the Fermi function's argument (fd._FD_XMAX) set to 60. For the second set, our script finds the mean squared velocity at each energy in bins of 0.005 meV, on up to eight randomly shifted k-meshes.", "BoltzTraP2 interpolated the bands from 526 k-points that symmetry leaves distinct, and misses further points near the edges by about 1 meV. As a check, the sums were repeated with those further points in the interpolation, with other random shifts. That changes the given tables of Seebeck coefficients and conductivities by 1% or less, with a coefficient's size taken as at least 86 μV/K and at most 500.", "The remaining notes are on the crystal's structure and ground state.", "The crystal's relaxation began in space group C2/m with 9 atoms in the primitive cell, and ended within 0.03 Å of the higher symmetry of space group Fmmm."]}, "run_times": {"this_property": ["r²SCAN single point, 2 runs (9 atoms): 5 s (45 k-points) and 17 s (180 k-points) on 4 vCPUs (AMD EPYC).", "r²SCAN single point with band energies (9 atoms, 45 k-points, bands at 112 k-points): 8 s on 16 vCPUs (AMD EPYC).", "r²SCAN single point with band energies, 2 runs (9 atoms, 45 k-points): 10 s (bands at 17 k-points) and 13 s (bands at 56 k-points) on 4 vCPUs (AMD EPYC).", "r²SCAN+SOC single point with band energies, 8 runs (9 atoms, 45 k-points): from 9 s (bands at 9 k-points) to 28 s (bands at 103 k-points) on 16 vCPUs (AMD EPYC), summing to 2.9 min.", "Gaussian-process model of a hybrid's correction to the bands, 4 runs: 2 to 3 s each on 4 vCPUs (Intel Xeon), summing to 10 s.", "HSE06+SOC single point with band energies, 3 runs (9 atoms, 20 k-points, light settings): from 49 s (bands at 15 k-points) to 76 s (bands at 18 k-points) on 16 vCPUs (AMD EPYC), summing to 3.3 min.", "HSE06+SOC single point with band energies, 6 runs (9 atoms, 20 k-points, light settings): from 1.7 min (bands at 12 k-points) to 30 min (bands at 144 k-points) on 16 vCPUs (Intel Xeon), summing to 1.9 h.", "BoltzTraP2, band interpolation and Boltzmann transport, 2 runs (9 atoms, 8 bands): 24 s (566 irreducible k-points) and 30 s (526 irreducible k-points) on 4 vCPUs (Intel Xeon).", "BoltzTraP2, band interpolation and search for valleys (9 atoms, 8 bands, 526 irreducible k-points): 6 s on 4 vCPUs (Intel Xeon).", "Together these used 32 vCPU-hours."]}}